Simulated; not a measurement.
{"formula": "Hf3ZrS8", "space_group": "R-3m", "property": "effective masses", "method": {"name": "r²SCAN+rVV10 without spin–orbit coupling or phonons, as the bare bands' conductivity masses, averaged over each edge's carriers at 300 K", "program": "The DFT code and BoltzTraP2 26.3.1", "known_error": "In our tests against HSE06 with spin–orbit coupling, r²SCAN's mean masses were 8% off for the electrons of 12 semiconductors and 13% off for the holes of nine, which were mostly too light."}, "notes": ["A carrier's mass is the harmonic mean over directions.", "The distance to the next band is the least at one k-point, among the states within 0.1 eV of the edge.", "Coordinates of k are in the reciprocal axes of the conventional cell.", "The remaining notes are on the crystal's structure and ground state.", "The gap in r²SCAN+rVV10 is typically 20 to 30% too narrow, by our tests."], "values": {"electron_mass_mₑ": 0.57, "electron_masses_by_direction_mₑ": {"in the ab plane": 0.48, "along c": 0.92}, "electron_density_of_states_mass_mₑ": 1.2, "effective_density_of_conduction_states_at_300_K_per_cm3": 3.3e+19, "conduction_bottom_at": "Γ", "distance_to_the_next_conduction_band_eV": 0.0, "hole_mass_mₑ": 0.87, "hole_masses_by_direction_mₑ": {"in the ab plane": 1.9, "along c": 0.42}, "hole_density_of_states_mass_mₑ": 3.0, "effective_density_of_valence_states_at_300_K_per_cm3": 1.3e+20, "valence_top_at": "near k = (0.13, 0.13, 0)", "distance_to_the_next_valence_band_eV": 0.0}, "structure": {"cell": {"a": 7.289, "c": 18.011}, "sites": [["Hf", "9d", 0.5, 0, 0.5], ["Zr", "3b", 0, 0, 0.5], ["S", "6c", 0, 0, 0.2463], ["S", "18h", 0.1653, 0.8347, 0.0868]], "relaxed_in": "r²SCAN+rVV10", "starting_structure": "a calculated one from the Alexandria database"}, "ground_state": {"method": "r²SCAN+rVV10", "program": "dft", "energy_above_hull_meV_per_atom": 8, "magnetic_order": "none"}, "notes_on_the_results": {"notes": ["Two bands meet at the conduction bottom."]}, "run_times": {"this_property": ["r²SCAN+rVV10 single point with band energies, 2 runs (12 atoms, 50 k-points): 8 s (bands at 1 k-point) and 18 s (bands at 32 k-points) on 4 vCPUs (AMD EPYC).", "r²SCAN+rVV10 single point with band energies, 5 runs (12 atoms, 50 k-points): from 16 s (bands at 254 k-points) to 26 s (bands at 320 k-points) on 16 vCPUs (AMD EPYC), summing to 95 s.", "BoltzTraP2, band interpolation and Boltzmann transport (12 atoms, 6 bands, 683 irreducible k-points): 16 s on 4 vCPUs (AMD EPYC).", "Together these used 28 vCPU-minutes."]}}